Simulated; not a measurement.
{"formula": "Sc2O3", "space_group": "R-3c", "property": "relaxed structure and formation energy", "method": {"name": "r²SCAN", "program": "dft", "known_error": "On oxides and halides in our tests, it missed measured formation enthalpies by 0.07 eV per atom and volumes by 1% on average. Its competing phases and elements may have used any of our builds. Put on one zero, their energies agreed within 0.13 meV per atom in nine of ten, but about one magnetic run in fifty ended in another state."}, "notes": ["A learned potential took the relaxation's first steps, and DFT finished it. No distortion of lower symmetry was looked for, except any that an order of spins or orbitals brings, so the crystal may be unstable against one.", "The hull is built from a list of measured and predicted phases of these elements, in the same method. Most of those were relaxed by a learned potential and then loosely by DFT, which in a few left the potential's cell as it was.", "In our tests the cohesive energies of 22 transition metals missed by 0.4 eV per atom on average, and a compound carries its elements' errors in proportion.", "The formation energy is relative to hcp Sc (ferromagnetic in r²SCAN, unlike the real metal; the moments lower that metal by about 40 meV per Sc atom) and O₂ molecules.", "The relaxed crystal is itself among the listed phases, one from the Materials Project.", "The gap in r²SCAN is typically 20 to 30% too narrow, by our tests."], "structure": {"cell": {"a": 5.333, "c": 14.222}, "sites": [["Sc", "12c", 0, 0, 0.1441], ["O", "18e", 0.2992, 0, 0.25]], "relaxed_in": "r²SCAN", "before_relaxation": {"source": "a calculated one from the Materials Project", "space_group": "R-3c", "cell": {"a": 5.348, "c": 14.254}, "sites": [["Sc", "12c", 0, 0, 0.1442], ["O", "18e", 0.2991, 0, 0.25]]}}, "values": {"formation_energy_eV_per_atom": -3.82, "energy_above_hull_meV_per_atom": 37, "cohesive_energy_eV_per_atom": 7.14, "band_gap_eV": 4.75, "gap_is_direct": false, "least_direct_gap_eV": 4.86, "density_g_per_cm3": 3.92, "volume_Å3_per_atom": 11.67, "magnetic_order": "none", "dimensions_of_bonding": 3, "is_polar": false, "nearest_neighbours_Å": {"Sc–O": 2.06}, "neighbours": {"Sc": "6 O (3 at 2.06 and 3 at 2.19 Å) [ScO₆ octahedron, angles 78 to 104°]", "O": "4 Sc (2 at 2.06 and 2 at 2.19 Å)"}, "shortest_distances_of_other_pairs_Å": {"Sc–Sc": 3.01}, "lowest_mixture_of_other_formulas": [{"formula": "ScO2", "space_group": "Cmcm", "share_of_atoms": 0.6, "formation_energy_eV_per_atom": -2.855, "structure_is_from": "the Materials Project"}, {"formula": "ScO", "space_group": "Fm-3m", "share_of_atoms": 0.4, "formation_energy_eV_per_atom": -3.116, "structure_is_from": "the Materials Project"}], "energy_above_that_mixture_meV_per_atom": -860}, "measured": ["Measured on Sc2O3 (cubic, Ia-3): band gap 6.0 eV.", "Measured on Sc2O3 (Ia-3): band gap 6.3 eV.", "Measured on Sc2O3 (Ia-3): band gap 5.7 eV.", "Measured on Sc2O3 (Ia-3): band gap 6.0 eV (approximate).", "Measured on Sc2O3 (bixbyite, Ia-3): band gap 6.3 eV.", "Measured on Sc2O3 (Ia-3): cohesive energy 7.07 eV per atom (heats of formation).", "Measured on Sc2O3 (Ia-3): cohesive energy 7.03 eV per atom (with the zero-point motion left in, extrapolated to 0 K, from enthalpies of formation and atomisation).", "Measured on Sc2O3 (Ia-3): density 3.86 g/cm³ (calculated theoretical (pore-free) density).", "Measured on Sc2O3 (cubic, Ia-3): density 3.864 g/cm³ (298 K).", "Measured on Sc2O3 (cubic, Ia-3): density 3.841 g/cm³ (theoretical density).", "Measured on Sc2O3 (C-type, Ia-3): formation enthalpy -1906 kJ/mol, or -3.951 eV/atom.", "Measured on Sc2O3 (Ia-3): formation enthalpy -1908 kJ/mol.", "Measured on Sc2O3 (Ia-3): formation enthalpy -1906.7 kJ/mol, or -3.9523 eV/atom (298 K).", "Measured on Sc2O3 (Ia-3): volume 11.89 Å³/atom (296 K, diffraction)."], "notes_on_the_results": {"notes": ["Through its 6 O, Sc shares a face with 1 Sc, edges with 3 Sc, and corners with 9 Sc (Sc–O–Sc 118 to 132°).", "The crystal lies 37 meV per atom above another structure of this formula, a measured one (COD 4501808) in space group Ia-3. That structure has a formation energy of −3.857 eV per atom and 11.9 Å³ per atom, and is listed with 40 atoms in its primitive cell. On its own mesh of k-points, that structure's gap is 4.4 eV in r²SCAN.", "No moments survive from a start with parallel spins.", "The band gap is indirect, from Γ to a point near k = (0.29, 0.29, 0). The least direct gap lies at a point near k = (0.29, 0.29, 0). Here k is in the reciprocal axes of the conventional cell."]}, "run_times": {"relaxation_and_ground_state": ["r²SCAN single point, 2 runs (10 atoms): 6 s (108 k-points, spin-polarised) and 6 s (7×7×7 k-mesh) on 4 vCPUs (Intel Xeon 6975P-C).", "r²SCAN relaxation (10 atoms, 108 k-points, 5 steps): 5 s on 4 vCPUs (Intel Xeon 6975P-C).", "r²SCAN single point with band energies, 3 runs (10 atoms, 108 k-points): from 3 s (bands at 8 k-points) to 6 s (bands at 66 k-points) on 4 vCPUs (Intel Xeon), summing to 13 s.", "Together these used 2.0 vCPU-minutes."]}}